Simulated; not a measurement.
{"material": "Hf0.5Zr0.5O2 with Ta on 3.12% of the cation sites and N on 1.56% of the anion sites, stress-free", "series": ["Hf0.5Zr0.5O2 with 1 X on cation sites and 1 N on anion sites, in a cell of 32 formula units, stress-free: the element X changes", "Fluorite oxides with 1 Ta on cation sites and 1 N on anion sites, in a cell of 32 formula units, stress-free: the host changes", "Hf0.5Zr0.5O2 with n Ta on cation sites and n N on anion sites, in a cell of 32 formula units, stress-free: the number n changes"], "method": "Plane-wave PAW DFT in our DFT code, with static nuclei, in a neutral periodic cell of 32 formula units, Zr16Hf15TaO63N. Structures were searched with the learned potential PET-MAD, which also proposed the steps, and relaxed on r²SCAN+rVV10's forces at the k-point (¼, ¼, ¼). Values in r²SCAN, PBEsol and LDA are each relaxed again in that functional, on its own lattice, and HSE06's are single points on the r²SCAN+rVV10 structures. Energies, gaps and charges are taken on four k-points that include Γ, after a search for lower electronic states, which also tries spin in the main method, and in the others if the gap is narrow. A gap is between the last filled and the first empty level there, a defect's included. The smooth cutoff is centred at 570 eV, or 510 eV in HSE06. The cell's edges are free and its angles held. The polar phase's long axis is a, its polar and spacer layers alternate along b, and its polar axis is c. Space groups are those of the pure oxides. The starting state was tested for a plateau by relaxing its atoms further, towards 0.001 eV/Å, and then its cell if they moved, and any fall of over 0.5 meV per formula unit was kept. The reversed states and any minimum on a route weren't tested so. The cations are in one fixed quasi-random arrangement. Coordinations are Hoppe's effective ones, with their weighted bond lengths. The dopants' and vacancies' sites aren't searched again in the reversed state, so it can differ in energy. Uniform reversal is a climbing elastic band on which the rows of anions along c are held in step, as is the ions' net shift along a and b. The atoms are otherwise free. A barrier is its top over the starting state. That top wasn't tested for a second unstable direction, so a lower way may lie beside it. The polarisation is half the charge that a reversal moves along c, by Berry phases. Those phases, and the images' and the reversed state's energies, are at (¼, ¼, ¼). The steepest slope is the field along c at which the band's own path would run downhill throughout. Nothing is relaxed in a field, so it only estimates the intrinsic coercive field. Real films switch by nuclei and moving walls, at lower fields. The free path holds no atoms, and its barrier depends on the cell's size. It was searched with PET-MAD, on which its way between the saddles rests. The other methods have only the saddle that is highest in the main one.", "known_errors": ["The checks against measurements give mean differences, for r²SCAN+rVV10 unless another method is named. Our marks were set beforehand. A value's is in brackets, and changes between compositions or stresses have to be within 50% of their size, with 80% going the right way.", "The polarisation by the tetragonal route, against spontaneous ones inferred from Y-doped HfO2 films: 12% off on 3 values (mark 20%). This met our marks.", "That polarisation, against √3 times the remanent one of (111) HfO2 films with Ce, Y or Zr: 2.1 times as large on 5 values (mark 20%); the changes are 46% off; 2 of 2 go the right way. This missed our marks. A remanent value counts only the part of a film that is polar and switches.", "The steepest slope of a uniform reversal's energy against its polarisation, on the route where it's least, against the coercive fields along c of (111) HfO2 films with Ce, Y or Zr: 7.7 times as large on 5 values (mark 50%). This missed our marks. Films switch by nuclei and moving walls.", "Barriers have no measured values. Other dopants weren't checked, nor the effects of vacancies or strain.", "VASP's r²SCAN+rVV10 differs by 4% on 22 barriers (of 74 meV per formula unit on average).", "In undoped crystals, on 24 barriers (of 106 meV per formula unit on average), the differences from the RPA are 5% for r²SCAN+rVV10, 7% for r²SCAN, 5% for PBEsol, 9% for LDA and 12% for HSE06.", "The free path is searched twice, the second time harder, and the lower sound one is kept. ", "Our DFT code warns that the Berry phases' mesh is coarse, but 2×2×4 k-points changed 15 polarisations by 0.3% at most.", "Another quasi-random arrangement of the dopants changed 48 uniform barriers by 11% on average, and 37 meV per formula unit at most."], "doubts": ["Some of these results are doubtful; see the notes after them."], "starting_state": {"r²SCAN+rVV10": {"a_b_c_A": [5.249, 5.036, 5.062], "volume_per_cation_site_A3": 33.45, "by_element": {"Ta": {"coordination": 6.5, "bond_A": 2.057, "bader_charge_e": 2.96}, "Hf": {"coordination": 6.8, "bond_A": 2.133, "bader_charge_e": 2.73}, "Zr": {"coordination": 6.7, "bond_A": 2.146, "bader_charge_e": 2.69}, "O": {"coordination": 3.4, "bond_A": 2.136, "bader_charge_e": -1.35}, "N": {"coordination": 3.6, "bond_A": 2.101, "bader_charge_e": -1.64}}, "mean_anion_shifts_from_fluorite_A": {"tetragonal_along_a": 0.355, "polar_along_c": 0.285, "antipolar_along_c": 0.281}}, "gap_eV": {"r²SCAN+rVV10": 4.02, "HSE06": 5.03}}, "uniform_reversal": {"by the tetragonal structure": {"motion": "The threefold oxygens go back through their fluorite sites, and the same layers end polar.", "barrier_meV_per_formula_unit": {"r²SCAN+rVV10": 60.3, "r²SCAN": 59.4, "PBEsol": 58.5, "LDA": 56.9, "HSE06": 57.9}, "polarisation_uC_per_cm2": {"r²SCAN+rVV10": 53.5, "r²SCAN": 51.7, "PBEsol": 54.3, "LDA": 56.5}, "steepest_slope_as_a_field_there_and_back_MV_per_cm": {"r²SCAN+rVV10": [13.9, 14.8], "r²SCAN": [13.0, 14.5], "PBEsol": [13.5, 14.5], "LDA": [14.4, 14.7]}, "reversed_state's_energy_meV_per_formula_unit": {"r²SCAN+rVV10": -0.2, "r²SCAN": -0.1, "PBEsol": -0.3, "LDA": -0.5}, "r²SCAN+rVV10": {"tetragonal_minimum": "yes", "anions'_mean_travel_against_the_cations_A": 0.57, "effective_charge_of_an_anion_over_that_travel_e": -1.96, "images": {"charge_switched_uC_per_cm2": [0.0, 7.4, 14.7, 22.7, 33.7, 41.3, 54.5, 67.7, 75.3, 85.7, 93.1, 100.0, 107.1], "energy_meV_per_formula_unit": [0.0, 8.3, 27.4, 48.7, 60.0, 57.6, 53.1, 57.8, 60.4, 48.6, 27.8, 8.4, -0.2], "largest_force_left_eV_per_A": 0.03}}, "top": {"r²SCAN+rVV10": {"a_b_c_A": [5.218, 5.068, 5.072], "volume_per_cation_site_A3": 33.53, "by_element": {"Ta": {"coordination": 5.0, "bond_A": 1.986, "bader_charge_e": 2.9}, "Hf": {"coordination": 6.3, "bond_A": 2.124, "bader_charge_e": 2.73}, "Zr": {"coordination": 6.4, "bond_A": 2.142, "bader_charge_e": 2.69}, "O": {"coordination": 3.2, "bond_A": 2.129, "bader_charge_e": -1.35}, "N": {"coordination": 3.1, "bond_A": 2.065, "bader_charge_e": -1.63}}, "mean_anion_shifts_from_fluorite_A": {"tetragonal_along_a": 0.299, "polar_along_c": -0.108, "antipolar_along_c": -0.072}}, "gap_eV": {"r²SCAN+rVV10": 4.27, "HSE06": 5.3}}}, "with the layers changing roles": {"motion": "The spacer layers turn polar as the polar ones turn into spacers. Halfway is the Pbcn structure, or the tetragonal one where the antipolar shift vanishes.", "barrier_meV_per_formula_unit": {"r²SCAN+rVV10": 94.3, "r²SCAN": 66.6, "PBEsol": 95.2, "LDA": 140.9, "HSE06": 52.9}, "HSE06_along_the_band": {"about": "The r²SCAN+rVV10 top is image 8, where the start is 0. HSE06 was run on each inner image whose r²SCAN+rVV10 energy over the start is positive and exceeds 80% of HSE06's at that top, and its highest counts as its top. Its own path wasn't relaxed.", "energy_by_image_meV_per_formula_unit": {"2": 32.4, "3": 49.1, "4": 44.2, "5": 27.7, "6": 15.0, "7": 29.2, "8": 48.3, "9": 52.9, "10": 37.7}}, "another_way": "In r²SCAN+rVV10 this band keeps an antipolar shift halfway, as the Pbcn structure does. A second band to the same state, begun by the tetragonal structure, has a barrier of 63.4 meV per formula unit. So this route's other values aren't for the lowest way to that state.", "polarisation_uC_per_cm2": {"r²SCAN+rVV10": 54.0, "r²SCAN": 52.1, "PBEsol": 54.8, "LDA": 57.1}, "steepest_slope_as_a_field_there_and_back_MV_per_cm": {"r²SCAN+rVV10": [15.8, 15.2], "r²SCAN": [12.4, 12.0], "PBEsol": [15.6, 15.0]}, "reversed_state's_energy_meV_per_formula_unit": {"r²SCAN+rVV10": 6.1, "r²SCAN": 6.1, "PBEsol": 6.9, "LDA": 7.0}, "no_field": "In LDA the band takes another way, or is too irregular for one.", "antipolar_shift_near_halfway_A": {"r²SCAN+rVV10": 0.39, "r²SCAN": 0.39, "PBEsol": 0.39, "LDA": 0.34}, "r²SCAN+rVV10": {"anions'_mean_travel_against_the_cations_A": 0.571, "effective_charge_of_an_anion_over_that_travel_e": -1.97, "images": {"charge_switched_uC_per_cm2": [0.0, 10.9, 22.5, 33.5, 43.5, 49.7, 54.3, 58.4, 65.4, 74.6, 85.3, 97.2, 108.0], "energy_meV_per_formula_unit": [0.0, 15.5, 51.7, 82.3, 92.5, 88.1, 84.5, 88.9, 94.6, 85.5, 56.8, 21.2, 6.1], "largest_force_left_eV_per_A": 0.03}}, "top": {"r²SCAN+rVV10": {"a_b_c_A": [5.537, 5.016, 5.137], "volume_per_cation_site_A3": 35.67, "by_element": {"Ta": {"coordination": 5.3, "bond_A": 1.993, "bader_charge_e": 2.92}, "Hf": {"coordination": 5.8, "bond_A": 2.083, "bader_charge_e": 2.73}, "Zr": {"coordination": 5.7, "bond_A": 2.099, "bader_charge_e": 2.7}, "O": {"coordination": 2.9, "bond_A": 2.089, "bader_charge_e": -1.36}, "N": {"coordination": 2.5, "bond_A": 2.005, "bader_charge_e": -1.63}}, "mean_anion_shifts_from_fluorite_A": {"tetragonal_along_a": 0.49, "polar_along_c": -0.069, "antipolar_along_c": 0.31}}, "gap_eV": {"r²SCAN+rVV10": 4.35, "HSE06": 5.35}}}, "across the cation planes": {"motion": "The threefold oxygens go on through a plane of cations, by the Pbcm structure. That moves charge the opposite way to the other two routes.", "barrier_meV_per_formula_unit": {"r²SCAN+rVV10": 146.1, "r²SCAN": 158.8, "PBEsol": 146.9, "LDA": 142.6, "HSE06": 177.3}, "polarisation_uC_per_cm2": {"r²SCAN+rVV10": 67.2, "r²SCAN": 68.5, "PBEsol": 66.9, "LDA": 66.7}, "steepest_slope_as_a_field_there_and_back_MV_per_cm": {"r²SCAN+rVV10": [16.0, 15.7], "r²SCAN": [17.0, 16.7], "PBEsol": [18.5, 18.0], "LDA": [18.9, 18.3]}, "reversed_state's_energy_meV_per_formula_unit": {"r²SCAN+rVV10": 4.3, "r²SCAN": 4.7, "PBEsol": 3.7, "LDA": 3.4}, "r²SCAN+rVV10": {"anions'_mean_travel_against_the_cations_A": 0.691, "effective_charge_of_an_anion_over_that_travel_e": -2.03, "images": {"charge_switched_uC_per_cm2": [0.0, 8.4, 19.3, 33.4, 49.5, 67.4, 85.3, 101.3, 115.2, 126.1, 134.4], "energy_meV_per_formula_unit": [0.0, 9.0, 38.6, 85.3, 129.0, 146.1, 129.8, 88.9, 43.6, 13.7, 4.3], "largest_force_left_eV_per_A": 0.04}}, "top": {"r²SCAN+rVV10": {"a_b_c_A": [5.271, 4.979, 4.979], "volume_per_cation_site_A3": 32.66, "by_element": {"Ta": {"coordination": 5.7, "bond_A": 2.015, "bader_charge_e": 2.93}, "Hf": {"coordination": 6.2, "bond_A": 2.118, "bader_charge_e": 2.72}, "Zr": {"coordination": 6.2, "bond_A": 2.129, "bader_charge_e": 2.67}, "O": {"coordination": 3.1, "bond_A": 2.108, "bader_charge_e": -1.35}, "N": {"coordination": 3.7, "bond_A": 2.088, "bader_charge_e": -1.63}}, "mean_anion_shifts_from_fluorite_A": {"tetragonal_along_a": 0.373, "polar_along_c": 0.62, "antipolar_along_c": 0.62}}, "gap_eV": {"r²SCAN+rVV10": 4.08, "HSE06": 5.08}}}}, "easiest_uniform_route": {"r²SCAN+rVV10": "by the tetragonal structure", "PBEsol": "by the tetragonal structure", "LDA": "by the tetragonal structure", "HSE06": "with the layers changing roles", "note": "r²SCAN+rVV10 counts the second band with the layers changing roles. The other methods have only the first bands."}, "lowest_free_path_found": {"search": "PET-MAD relaxed 14 paths, towards 3 reversed states. The one that was kept, by its r²SCAN+rVV10 top, began as the route across the cation planes, taken by single rows of oxygen. It has 6 high summits in PET-MAD, of which r²SCAN+rVV10 refined 1. No path began from the second, lower band with the layers changing roles, which might have led to a lower one.", "barrier_meV_per_formula_unit": {"r²SCAN+rVV10": 55.7, "r²SCAN": 60.4, "PBEsol": 54.7, "LDA": 54.0}, "PET-MAD": {"deepest_well_on_the_way_under_both_polar_states_meV_per_formula_unit": 12}, "r²SCAN+rVV10": {"barrier_eV_per_cell": 1.78, "barrier_over_the_lowest_uniform_one": 0.92, "rows_of_oxygen_at_the_top": {"under a fifth of the way": 0, "on their way": 3, "over four fifths of the way": 5}}, "top": {"r²SCAN+rVV10": {"a_b_c_A": [5.24, 5.007, 5.057], "volume_per_cation_site_A3": 33.17, "by_element": {"Ta": {"coordination": 6.7, "bond_A": 2.066, "bader_charge_e": 2.97}, "Hf": {"coordination": 6.7, "bond_A": 2.13, "bader_charge_e": 2.72}, "Zr": {"coordination": 6.7, "bond_A": 2.146, "bader_charge_e": 2.68}, "O": {"coordination": 3.3, "bond_A": 2.132, "bader_charge_e": -1.35}, "N": {"coordination": 3.9, "bond_A": 2.118, "bader_charge_e": -1.65}}, "mean_anion_shifts_from_fluorite_A": {"tetragonal_along_a": 0.32, "polar_along_c": 0.81, "antipolar_along_c": 0.808}}, "gap_eV": {"r²SCAN+rVV10": 4.03, "HSE06": 5.05}}}, "changes": {"from": "Hf0.5Zr0.5O2, stress-free", "the barrier to uniform reversal by the tetragonal structure, in meV per formula unit": {"r²SCAN+rVV10": -1.9, "r²SCAN": -1.7, "PBEsol": -0.7, "LDA": 0.0, "HSE06": -1.5, "methods_agree_on_the_sign": "too close to tell"}, "the barrier to uniform reversal with the layers changing roles, in meV per formula unit": {"r²SCAN+rVV10": -4.0, "r²SCAN": -3.5, "PBEsol": -2.1, "LDA": -3.8, "HSE06": -1.4, "methods_agree_on_the_sign": "too close to tell"}, "the barrier to uniform reversal across the cation planes, in meV per formula unit": {"r²SCAN+rVV10": -2.1, "r²SCAN": -3.0, "PBEsol": -5.5, "LDA": -5.7, "HSE06": -4.2, "methods_agree_on_the_sign": "yes"}, "the barrier on the lowest free path found, in meV per formula unit": {"r²SCAN+rVV10": -1.1, "r²SCAN": -1.0, "PBEsol": -1.6, "LDA": -1.9, "HSE06": -1.3, "methods_agree_on_the_sign": "too close to tell"}, "the polarisation that reverses by the tetragonal structure, in μC/cm²": {"r²SCAN+rVV10": -0.3, "r²SCAN": -0.3, "PBEsol": -0.2, "LDA": -0.2, "methods_agree_on_the_sign": "too close to tell"}, "the polarisation that reverses across the cation planes, in μC/cm²": {"r²SCAN+rVV10": -0.1, "r²SCAN": 0.0, "PBEsol": -0.1, "LDA": 0.0, "methods_agree_on_the_sign": "too close to tell"}}, "r²SCAN+rVV10_structure_at_the_top_by_the_tetragonal_structure": {"cell_A": [[10.437, 0.0, 0.0], [0.0, 10.136, 0.0], [0.0, 0.0, 10.143]], "fractional_positions": {"Ta": "0.9937 0.0080 0.0326", "Hf": "0.9946 0.0042 0.5248; 0.0026 0.2478 0.7757; 0.9941 0.5007 0.5250; 0.0028 0.7479 0.2753; 0.2431 0.2493 0.5273; 0.2420 0.7469 0.5250; 0.5055 0.2487 0.2786; 0.5068 0.2482 0.7757; 0.4944 0.5017 0.0266; 0.4958 0.5025 0.5267; 0.5065 0.7458 0.2785; 0.7549 0.0044 0.7765; 0.7416 0.2433 0.0284; 0.7456 0.2467 0.5259; 0.7410 0.7460 0.0281", "Zr": "0.0018 0.2456 0.2700; 0.9943 0.5036 0.0261; 0.0040 0.7519 0.7758; 0.2560 0.0050 0.2775; 0.2555 0.9991 0.7721; 0.2479 0.2500 0.0253; 0.2540 0.5040 0.2766; 0.2533 0.5003 0.7744; 0.2475 0.7469 0.0224; 0.4914 0.0021 0.0272; 0.4958 0.0026 0.5254; 0.5076 0.7470 0.7738; 0.7558 0.0029 0.2723; 0.7551 0.4995 0.2751; 0.7566 0.5029 0.7762; 0.7490 0.7498 0.5254", "O": "0.1458 0.1187 0.1451; 0.1024 0.1172 0.3976; 0.1464 0.1216 0.6508; 0.0930 0.1118 0.9018; 0.0942 0.3687 0.1339; 0.1601 0.3648 0.3848; 0.0912 0.3653 0.6328; 0.1587 0.3562 0.8784; 0.1463 0.6278 0.1523; 0.1004 0.6195 0.4004; 0.1473 0.6208 0.6494; 0.1022 0.6167 0.8987; 0.0839 0.8719 0.1284; 0.1593 0.8603 0.3771; 0.0935 0.8668 0.6295; 0.1625 0.8566 0.8753; 0.3956 0.1355 0.1502; 0.3525 0.1357 0.4000; 0.3981 0.1313 0.6498; 0.3487 0.1266 0.8992; 0.3414 0.3904 0.1329; 0.4105 0.3896 0.3829; 0.3426 0.3850 0.6334; 0.4081 0.3799 0.8875; 0.3987 0.6347 0.1467; 0.3526 0.6355 0.3973; 0.3973 0.6309 0.6468; 0.3530 0.6256 0.8985; 0.3355 0.8910 0.1294; 0.4103 0.8899 0.3786; 0.3431 0.8843 0.6300; 0.4097 0.8814 0.8836; 0.6412 0.1167 0.1484; 0.6027 0.1191 0.3981; 0.6487 0.1196 0.6483; 0.6001 0.1179 0.8977; 0.5907 0.3629 0.1346; 0.6591 0.3617 0.3841; 0.5915 0.3643 0.6339; 0.6596 0.3645 0.8844; 0.6456 0.6160 0.1474; 0.6023 0.6159 0.3975; 0.6484 0.6193 0.6463; 0.6022 0.6180 0.8984; 0.5886 0.8613 0.1328; 0.6583 0.8621 0.3829; 0.5948 0.8667 0.6346; 0.6628 0.8649 0.8846; 0.8518 0.1311 0.3963; 0.8979 0.1325 0.6423; 0.8469 0.1458 0.8849; 0.8413 0.3826 0.1319; 0.9091 0.3853 0.3828; 0.8412 0.3851 0.6321; 0.9129 0.3955 0.8776; 0.8959 0.6289 0.1482; 0.8528 0.6315 0.3956; 0.8997 0.6304 0.6463; 0.8517 0.6419 0.8954; 0.8425 0.8760 0.1389; 0.9076 0.8824 0.3909; 0.8460 0.8825 0.6438; 0.9147 0.9008 0.8908", "N": "0.8946 0.1245 0.1387"}}, "notes_on_the_results": {"doubts": ["In LDA the band with the layers changing roles turns sharply at its highest image, which thus wasn't climbing when the band ended. So that barrier is only that image's height, and may be no saddle's."]}, "run_times": ["tighter r²SCAN+rVV10 relaxations of the phases in our DFT code, 5 runs (96 atoms): 85 to 115 s each on 8 vCPUs (AMD EPYC, Intel Xeon).", "one route's r²SCAN+rVV10 relaxations and elastic bands in our DFT code, with starts and steps from PET-MAD, 4 runs (96 atoms): 829 to 1,207 s each on 8 vCPUs (AMD EPYC, Intel Xeon).", "a search for paths with PET-MAD, and its r²SCAN+rVV10 saddles in our DFT code, 2 runs (96 atoms): 2,043 to 2,324 s each on 16 vCPUs (Intel Xeon).", "r²SCAN+rVV10 single points in our DFT code, with a search for lower electronic states and Bader charges (96 atoms): 3,125 s on 8 vCPUs (Intel Xeon).", "the phases, bands and saddle relaxed again in r²SCAN, in our DFT code, with steps from PET-MAD (96 atoms): 2,421 s on 8 vCPUs (Intel Xeon).", "tighter r²SCAN relaxations of the phases in our DFT code (96 atoms): 614 s on 8 vCPUs (Intel Xeon).", "r²SCAN single points in our DFT code, with a search for lower electronic states (96 atoms): 997 s on 8 vCPUs (Intel Xeon).", "the phases, bands and saddle relaxed again in PBEsol, in our DFT code, with steps from PET-MAD (96 atoms): 1,763 s on 8 vCPUs (Intel Xeon).", "tighter PBEsol relaxations of the phases in our DFT code (96 atoms): 155 s on 8 vCPUs (AMD EPYC).", "PBEsol single points in our DFT code, with a search for lower electronic states (96 atoms): 245 s on 8 vCPUs (Intel Xeon).", "the phases, bands and saddle relaxed again in LDA, in our DFT code, with steps from PET-MAD (96 atoms): 3,156 s on 8 vCPUs (Intel Xeon).", "tighter LDA relaxations of the phases in our DFT code (96 atoms): 197 s on 8 vCPUs (Intel Xeon).", "LDA single points in our DFT code, with a search for lower electronic states (96 atoms): 241 s on 8 vCPUs (Intel Xeon).", "HSE06 single points in our DFT code, with a search for lower electronic states (96 atoms): 4,784 s on 16 vCPUs (Intel Xeon).", "r²SCAN+rVV10 single points in our DFT code, with a search for lower electronic states and Berry phases (96 atoms): 3,208 s on 8 vCPUs (Intel Xeon).", "r²SCAN single points in our DFT code, with a search for lower electronic states and Berry phases (96 atoms): 2,375 s on 8 vCPUs (Intel Xeon).", "PBEsol single points in our DFT code, with a search for lower electronic states and Berry phases (96 atoms): 678 s on 8 vCPUs (Intel Xeon).", "LDA single points in our DFT code, with a search for lower electronic states and Berry phases (96 atoms): 773 s on 8 vCPUs (AMD EPYC).", "r²SCAN+rVV10 single points in our DFT code, with a search for lower electronic states (96 atoms): 294 s on 8 vCPUs (Intel Xeon).", "HSE06 single points in our DFT code, with a search for lower electronic states (96 atoms): 86 s on one H100."]}